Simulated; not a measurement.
{"material": "amorphous SiO₂/largely crystalline HfO₂ with an oxide layer of 50% Ge and 50% Sr", "family": "dipole layers between amorphous silica and largely crystalline hafnia", "design": {"dopant": "Ge", "codopant": "Sr", "share": 50}, "added_cations_1e14_per_cm2": {"Ge": 3.63, "Sr": 3.63}, "method": "Learned potentials made this structure. NEP89 quenched the two films, and PET-MAD relaxed them, and then, with every mass set to 25 u, melted the middle of the stack at 5000 K, held it at 3200 K for 4.5 ps, cooled it to 1400 K in 9 ps and then to 100 K, and relaxed it. r²SCAN at 500 eV (PAW, Γ point, dipole correction) then relaxed it for up to 12 steps, towards 0.12 eV/Å. Atoms tagged 0 stayed where the potentials put them, and those tagged 2 moved as one body. The undoped stacks' and crystalline oxides' values were calculated beforehand in the DFT code, with the same PAW files. A threshold shift is the vacuum step of a blank, which is the same stack with a layer of HfO₂, less this stack's.", "check_against_measurements": "This method missed its check: for six elements, differences between mean shifts were 0.32 V off, where 0.25 was allowed and predicting no change gives 0.44. That supports a large change's direction, and not its size. The other quantities are unchecked. No measured shift was compared for Ge. Measured with Sr alone, in other stacks: the most negative of five caps of unknown dose (Kirsch et al., Applied Physics Letters, 2008), whose shifts were 0.25 to 0.6 V in size (Sivasubramani et al., VLSI Symposium 2007).", "limits": "There is no silicon channel, gate metal or fixed charge, and the layer was put at the interface by hand. The potentials have no explicit long-range electrostatics. PET-MAD's energies favour large dipoles more than r²SCAN's do, so it probably exaggerates differences between layers. The slab's free faces can set its gap. The melt's height is fixed by an assumed volume for each oxide, which the added thickness mostly repeats.", "note": "This is one small glass. Its step scatters from glass to glass by 0.6 to 1.2 V, depending on the layer, so only the mean of many is a prediction. A state's shares are as the DFT code divides it among the atoms, and another division would give other shares.", "zero_of_the_shifts": "The blank only adds HfO₂ to HfO₂, which should shift nothing, yet its vacuum step lies 0.26 ± 0.05 V from that of the stack with no layer, for an unknown cause. So the zero of these shifts is unsure by about that much, and those from the blank were mostly more negative than the measured ones.", "threshold_shift_of_all_cells_V": {"mean": -0.64, "standard_error": 0.074, "cells": 128, "mean_from_the_stack_with_no_layer": -0.375}, "r2SCAN": {"vacuum_step_hafnia_less_silica_eV": -0.263, "slab_gap_eV": 3.795, "highest_filled_state_shares": {"O": 0.94, "Si": 0.0, "Hf": 0.04, "Sr": 0.02, "Ge": 0.0}, "lowest_empty_state_shares": {"O": 0.63, "Si": 0.07, "Hf": 0.04, "Sr": 0.07, "Ge": 0.19}, "threshold_shift_V": -0.511, "largest_force_left_eV_per_angstrom": 0.107, "dopants": {"Ge": {"effective_coordination_number": 4.08, "oxygen_bond_angstrom": 1.778, "share_of_its_oxygens_on_Si": 0.15, "share_of_its_oxygens_on_Hf": 0.54}, "Sr": {"effective_coordination_number": 4.4, "oxygen_bond_angstrom": 2.521, "share_of_its_oxygens_on_Si": 0.32, "share_of_its_oxygens_on_Hf": 0.47}}, "Si_O_Si_bridges": 47, "oxygens_on_one_Si": 3, "O_O_bonds": 0}, "structure_from_the_learned_potentials": {"cell_angstrom": [10.5, 10.5, 29.0], "elements": "O O O O O O Si O O O O Si O Si O O O O O O Si Si O O O Si O O Si Si O O Si O O O Si Si O O O Si O Si O Si O O O O O Si Si Si O O Si Si O Si O Si O Si O O O Si O O O Si O O O Hf O O O Hf Hf Hf O O O Hf Hf O O O O O O O O O O O Hf O O Hf O Hf O Hf O O Hf Hf O O Hf O O Hf Hf Hf O O O O O Hf Hf Hf O O O O O O Hf O O O Hf Hf O O Hf Hf O O O Sr O Sr O Sr Ge Ge O O Ge Ge O O O O O Sr O O", "tags": "10001101011011010100010001101011110100110100101110011000110110110010001012112222121121221212222111111221211221212112211222212111121221121112221211111111111111111111", "positions_angstrom": [[0.133, 5.269, 12.571], [0.661, 9.747, 8.113], [6.392, 0.08, 5.849], [7.056, 6.276, 7.738], [1.609, 3.155, 11.709], [6.501, 4.472, 9.53], [3.548, 4.322, 8.36], [1.612, 10.028, 13.574], [1.014, 5.761, 5.49], [1.583, 9.656, 10.814], [2.282, 9.526, 18.11], [2.032, 4.522, 5.789], [4.648, 6.955, 11.064], [6.862, 9.417, 9.877], [0.21, 8.219, 5.995], [8.572, 2.19, 9.416], [8.786, 9.761, 6.838], [3.451, 5.358, 9.554], [6.623, 9.384, 8.263], [3.448, 2.837, 9.008], [7.683, 5.137, 8.669], [4.991, 8.367, 11.791], [4.848, 4.446, 7.391], [6.923, 8.059, 5.913], [3.56, 4.6, 5.138], [10.366, 5.654, 9.326], [4.89, 4.292, 11.528], [0.083, 6.417, 7.902], [1.482, 10.455, 9.38], [8.781, 2.547, 7.863], [7.464, 7.953, 10.334], [2.678, 5.506, 12.093], [1.961, 9.082, 12.313], [3.582, 8.861, 12.418], [0.452, 0.403, 5.735], [9.678, 2.289, 11.523], [10.4, 6.648, 6.292], [6.131, 1.59, 6.416], [0.353, 4.112, 9.638], [9.016, 7.299, 12.369], [1.228, 3.154, 5.34], [1.572, 4.478, 12.748], [7.602, 1.926, 6.975], [0.953, 1.858, 6.301], [0.45, 6.708, 10.403], [5.069, 4.354, 5.784], [8.784, 5.696, 9.7], [5.412, 9.506, 10.692], [6.943, 2.728, 11.422], [2.431, 1.623, 6.911], [10.278, 2.245, 7.356], [0.426, 2.757, 10.603], [8.207, 1.608, 11.095], [3.51, 1.493, 8.103], [5.62, 2.829, 5.464], [5.017, 1.381, 7.569], [7.508, 7.152, 11.759], [6.494, 4.249, 11.125], [8.871, 6.285, 5.805], [3.895, 5.55, 11.085], [0.956, 1.451, 9.76], [7.275, 6.494, 6.147], [7.171, 5.543, 11.827], [0.017, 6.763, 11.962], [2.263, 4.556, 7.401], [8.531, 4.134, 7.731], [7.738, 0.151, 10.395], [10.399, 9.663, 6.668], [6.222, 5.468, 5.392], [3.064, 0.186, 8.912], [1.092, 7.762, 12.607], [7.186, 9.444, 6.728], [9.394, 1.438, 18.148], [4.077, 10.288, 23.85], [4.048, 9.349, 19.861], [9.263, 8.203, 19.681], [9.313, 2.641, 21.849], [7.573, 7.848, 23.805], [7.579, 10.291, 23.853], [5.824, 3.889, 23.433], [6.097, 2.656, 19.652], [7.576, 1.23, 22.328], [5.745, 9.918, 18.022], [7.631, 1.452, 20.252], [4.075, 2.595, 23.8], [0.479, 0.128, 18.287], [4.079, 6.475, 22.327], [9.326, 0.111, 22.039], [3.918, 6.718, 20.182], [4.074, 5.038, 23.858], [0.514, 9.268, 19.889], [2.319, 2.635, 21.847], [0.58, 5.035, 23.862], [9.321, 7.889, 21.847], [5.828, 0.112, 22.035], [9.365, 4.26, 18.284], [5.495, 4.341, 18.558], [9.347, 6.739, 18.297], [2.177, 2.714, 19.749], [7.584, 6.854, 20.202], [0.633, 6.726, 20.21], [5.829, 9.14, 23.425], [5.822, 2.638, 21.844], [4.135, 5.774, 18.421], [7.574, 5.04, 23.862], [9.282, 2.772, 19.705], [2.091, 1.576, 18.122], [0.57, 2.593, 23.803], [9.323, 3.89, 23.437], [5.874, 8.404, 19.683], [5.828, 5.359, 22.043], [4.36, 1.678, 16.6], [7.576, 6.478, 22.332], [7.499, 5.477, 16.582], [7.775, 0.201, 15.706], [2.33, 9.137, 23.425], [0.58, 6.472, 22.33], [7.697, 0.221, 17.737], [0.53, 3.904, 20.08], [2.335, 7.884, 21.841], [7.569, 2.597, 23.805], [4.083, 7.846, 23.798], [9.328, 5.363, 22.05], [2.299, 8.235, 19.75], [4.076, 1.226, 22.325], [0.526, 5.377, 18.687], [2.229, 6.922, 18.133], [7.623, 9.383, 19.598], [0.559, 1.4, 20.165], [0.585, 7.843, 23.797], [6.746, 2.023, 17.885], [2.328, 5.357, 22.04], [9.327, 9.142, 23.43], [4.14, 1.724, 19.85], [0.802, 0.237, 16.144], [0.578, 10.284, 23.856], [7.606, 5.506, 18.547], [3.89, 0.241, 18.092], [2.553, 4.364, 18.634], [2.324, 0.109, 22.036], [0.575, 1.225, 22.33], [2.326, 3.889, 23.433], [5.812, 6.979, 18.298], [5.829, 7.888, 21.841], [1.876, 4.21, 14.24], [4.104, 1.846, 11.908], [3.549, 9.952, 15.822], [1.865, 2.619, 15.865], [9.402, 9.353, 17.823], [5.908, 3.726, 16.15], [7.101, 0.721, 14.147], [2.137, 6.529, 16.339], [3.306, 1.667, 14.041], [1.484, 7.93, 15.489], [4.522, 0.877, 14.986], [1.879, 9.685, 15.306], [0.742, 5.492, 16.544], [6.346, 7.933, 12.64], [7.586, 4.003, 19.987], [6.037, 2.129, 14.437], [8.07, 0.856, 12.725], [9.24, 6.963, 15.902], [5.567, 10.261, 13.993], [3.726, 5.812, 16.344]]}, "structure_after_r2SCAN": {"cell_angstrom": [10.5, 10.5, 29.0], "elements": "O O O O O O Si O O O O Si O Si O O O O O O Si Si O O O Si O O Si Si O O Si O O O Si Si O O O Si O Si O Si O O O O O Si Si Si O O Si Si O Si O Si O Si O O O Si O O O Si O O O Hf O O O Hf Hf Hf O O O Hf Hf O O O O O O O O O O O Hf O O Hf O Hf O Hf O O Hf Hf O O Hf O O Hf Hf Hf O O O O O Hf Hf Hf O O O O O O Hf O O O Hf Hf O O Hf Hf O O O Sr O Sr O Sr Ge Ge O O Ge Ge O O O O O Sr O O", "tags": "10001101011011010100010001101011110100110100101110011000110110110010001012112222121121221212222111111221211221212112211222212111121221121112221211111111111111111111", "positions_angstrom": [[0.203, 5.352, 12.583], [0.661, 9.747, 8.113], [6.392, 0.08, 5.849], [7.056, 6.276, 7.738], [1.671, 3.292, 11.693], [6.494, 4.506, 9.534], [3.548, 4.322, 8.36], [1.695, 10.257, 13.362], [1.014, 5.761, 5.49], [1.563, 9.619, 10.73], [2.339, 9.902, 17.836], [2.032, 4.522, 5.789], [4.782, 7.012, 10.955], [6.9, 9.45, 9.874], [0.21, 8.219, 5.995], [8.568, 2.212, 9.403], [8.786, 9.761, 6.838], [3.523, 5.424, 9.478], [6.623, 9.384, 8.263], [3.448, 2.837, 9.008], [7.683, 5.137, 8.669], [5.015, 8.406, 11.761], [4.848, 4.446, 7.391], [6.923, 8.059, 5.913], [3.56, 4.6, 5.138], [10.364, 5.694, 9.341], [4.894, 4.361, 11.512], [0.083, 6.417, 7.902], [1.478, 10.484, 9.364], [8.781, 2.547, 7.863], [7.508, 7.997, 10.357], [2.665, 5.736, 11.884], [1.967, 9.144, 12.24], [3.575, 8.827, 12.347], [0.452, 0.403, 5.735], [9.725, 2.395, 11.469], [10.4, 6.648, 6.292], [6.131, 1.59, 6.416], [0.4, 4.17, 9.616], [9.004, 7.327, 12.424], [1.228, 3.154, 5.34], [1.703, 4.657, 12.661], [7.602, 1.926, 6.975], [0.953, 1.858, 6.301], [0.389, 6.789, 10.407], [5.069, 4.354, 5.784], [8.779, 5.69, 9.703], [5.454, 9.571, 10.69], [6.969, 2.773, 11.39], [2.431, 1.623, 6.911], [10.278, 2.245, 7.356], [0.512, 2.836, 10.607], [8.266, 1.665, 11.056], [3.51, 1.493, 8.103], [5.62, 2.829, 5.464], [5.017, 1.381, 7.569], [7.508, 7.191, 11.782], [6.502, 4.295, 11.132], [8.871, 6.285, 5.805], [3.965, 5.642, 11.0], [1.0, 1.498, 9.764], [7.275, 6.494, 6.147], [7.186, 5.578, 11.851], [0.015, 6.836, 11.978], [2.263, 4.556, 7.401], [8.531, 4.134, 7.731], [7.777, 0.192, 10.346], [10.399, 9.663, 6.668], [6.222, 5.468, 5.392], [3.064, 0.186, 8.912], [1.032, 7.891, 12.621], [7.186, 9.444, 6.728], [9.484, 1.84, 17.84], [4.154, 10.702, 23.53], [4.102, 9.743, 19.592], [9.352, 8.575, 19.385], [9.391, 3.055, 21.528], [7.651, 8.262, 23.484], [7.656, 10.705, 23.532], [5.902, 4.303, 23.112], [6.169, 3.07, 19.321], [7.653, 1.644, 22.007], [5.813, 10.319, 17.808], [7.702, 1.835, 19.892], [4.152, 3.009, 23.479], [0.55, 0.515, 18.045], [4.157, 6.889, 22.006], [9.404, 0.525, 21.718], [4.012, 7.124, 19.854], [4.151, 5.452, 23.538], [0.589, 9.666, 19.631], [2.397, 3.049, 21.527], [0.657, 5.449, 23.542], [9.399, 8.303, 21.526], [5.906, 0.526, 21.715], [9.439, 4.648, 17.958], [5.57, 4.738, 18.227], [9.43, 7.127, 17.971], [2.255, 3.132, 19.446], [7.661, 7.244, 19.876], [0.697, 7.127, 19.886], [5.906, 9.554, 23.104], [5.899, 3.052, 21.524], [4.23, 6.186, 18.084], [7.652, 5.454, 23.542], [9.361, 3.181, 19.383], [2.167, 1.95, 17.855], [0.647, 3.007, 23.482], [9.401, 4.304, 23.116], [5.936, 8.787, 19.385], [5.905, 5.773, 21.722], [4.416, 2.026, 16.369], [7.654, 6.892, 22.012], [7.57, 5.884, 16.258], [7.803, 0.349, 15.542], [2.407, 9.551, 23.105], [0.657, 6.886, 22.009], [7.766, 0.609, 17.592], [0.606, 4.313, 19.754], [2.413, 8.298, 21.52], [7.646, 3.011, 23.485], [4.161, 8.26, 23.478], [9.405, 5.777, 21.73], [2.36, 8.608, 19.445], [4.153, 1.64, 22.004], [0.603, 5.769, 18.364], [2.292, 7.287, 17.82], [7.7, 9.764, 19.342], [0.626, 1.816, 19.86], [0.662, 8.257, 23.476], [6.821, 2.432, 17.557], [2.405, 5.771, 21.719], [9.404, 9.556, 23.11], [4.216, 2.125, 19.559], [0.868, 0.588, 15.886], [0.655, 10.698, 23.535], [7.688, 5.896, 18.215], [3.947, 0.622, 17.888], [2.657, 4.76, 18.332], [2.402, 0.523, 21.716], [0.652, 1.639, 22.009], [2.403, 4.303, 23.112], [5.895, 7.387, 17.972], [5.906, 8.302, 21.52], [2.215, 4.55, 14.115], [4.402, 1.74, 11.787], [3.635, 10.248, 15.615], [1.897, 2.904, 15.633], [9.479, 9.744, 17.582], [5.975, 4.108, 15.816], [7.154, 0.902, 14.02], [2.213, 6.854, 16.032], [3.369, 1.908, 13.812], [1.524, 8.286, 15.28], [4.576, 1.171, 14.804], [1.96, 10.01, 15.11], [0.808, 5.841, 16.23], [6.345, 7.979, 12.65], [7.66, 4.399, 19.665], [6.153, 2.36, 14.244], [8.172, 0.922, 12.63], [9.274, 7.463, 15.608], [5.575, 10.545, 13.726], [3.84, 6.245, 16.026]]}, "run_times": ["melt and quench of 2 cells with the learned potential PET-MAD, 64 runs (164 atoms): 3,518 to 6,139 s each on 4 vCPUs (AMD EPYC).", "r²SCAN relaxation, 128 runs (164 atoms): 112 to 991 s each on 16 vCPUs (AMD EPYC, Intel Xeon).", "HSE06 single point, 4 runs (164 atoms): 433 to 729 s each on 16 vCPUs (AMD EPYC, Intel Xeon)."]}